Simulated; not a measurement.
{"formula": "Mg3Mn4O7", "space_group": "Immm", "property": "orbital make-up of the electronic states", "method": {"name": "r²SCAN+U (U = 1.7 eV on Mn), with Löwdin's projections of the states", "program": "our DFT code", "known_error": "In our tests on eleven compounds of Cr to Ni, VASP's U, which acts on other orbitals than our DFT code's, gave the d states 1 to 9 points more of the valence edge, in one made the lowest empty state another band's, and moved the d states' centre up by up to 0.4 eV and the anion's p down by up to 0.6 in the five where those were compared, while another choice of orbitals often changes a share by 10 to 60% of itself."}, "notes": ["Our DFT code projects the states on free atoms' orbitals, made orthogonal by Löwdin's method, and our own script averages over energy, so counts and shares are approximate.", "A shell's centre is the mean energy of the middle 80% of its filled states, over all its element's atoms, and its marks are the means around their 10% and 90% points. Its count includes its share of the bonds, so a formally empty shell has one too.", "What a shell has below the lowest energy that is counted, as in the 2s bands of N, O and F, is left out, so its count can be short.", "Energies are from the valence-band top, and states are counted down to −12 eV. A shell may have gaps between its marks, so its centre is a mean and needn't be a level. Weight in a distant band can pull a mark far out, and the centre too.", "The U lowers the filled states of the shell that it acts on and raises the empty ones, so these figures depend on its size.", "The shares of the highest filled and the lowest empty state are means over any states that are degenerate with them. Those within 0.3 eV can differ, since a flatter band nearby can outweigh that state.", "The remaining notes are on the crystal's structure and ground state.", "In our tests on oxides of divalent Mn or Ni, the gap in r²SCAN with a U was mostly too narrow, by up to 1.8 eV.", "r²SCAN+U can choose the wrong magnetic order, or give one to a crystal that really has none."], "caution": "Some of these results are doubtful; see the notes after them.", "structure": {"cell": {"a": 3.059, "b": 4.356, "c": 21.646}, "sites": [["Mg", "2a", 0, 0, 0], ["Mg", "4i", 0, 0, 0.1412], ["Mn", "4i", 0, 0, 0.2851], ["Mn", "4i", 0, 0, 0.4286], ["O", "2d", 0.5, 0, 0.5], ["O", "4j", 0.5, 0, 0.0703], ["O", "4j", 0.5, 0, 0.2085], ["O", "4j", 0.5, 0, 0.3565]], "relaxed_in": "r²SCAN+U (U = 1.7 eV on Mn)", "starting_structure": "a calculated one from the Materials Project"}, "values": {"filled_shells": {"Mn 3d": {"electrons_per_atom": 5.2, "centre_eV": -2.57, "lower_mark_eV": -5.2, "upper_mark_eV": -0.3}, "O 2p": {"electrons_per_atom": 5.4, "centre_eV": -3.92, "lower_mark_eV": -5.8, "upper_mark_eV": -1.4}}, "shares_within_0.3_eV_of_the_valence_band_top_percent": {"Mn 3d": 57, "O 2p": 39, "the rest": 4}, "shares_within_0.3_eV_of_the_conduction_band_bottom_percent": {"O 2p": 4, "the rest": 95}, "shares_of_the_highest_filled_state_percent": {"Mn 3d": 52, "O 2p": 45, "the rest": 3}, "shares_of_the_lowest_empty_state_percent": {"O 2p": 1, "the rest": 99}}, "ground_state": {"method": "r²SCAN+U", "program": "our DFT code", "energy_above_hull_meV_per_atom": 27, "magnetic_order": "antiferromagnetic"}, "notes_on_the_results": {"notes": ["The rest of the states lies in shells that aren't named, such as most elements' outer s, or in no orbital, as between the atoms. At the conduction-band bottom it is so large that the named shells are a poor description. Most metals' empty p shells aren't projected on, so their neighbours' counts and shares take in part of that weight."]}, "run_times": {"this_property": ["Our DFT code, r²SCAN+U single point with density of states (28 atoms, 5×5×5 k-mesh, 1,584-point k-mesh for the density of states, spin-polarised): 2.5 min on 16 vCPUs (AMD EPYC)."]}}